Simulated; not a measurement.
{"formula": "Mg3Al2Si3O12", "space_group": "Ia-3d", "property": "the electronic and static permittivities, Born charges and optical vibrations at Γ", "method": {"name": "the dielectric response, starting from the crystal as relaxed in r²SCAN", "program": "our DFT code", "run_in": "r²SCAN", "as_run": ["Our DFT code calculated the response to a field and the vibrations at Γ by perturbation theory in r²SCAN, for the relaxed crystal."], "by_quantity": ["birefringence: r²SCAN, of the electrons alone, at long wavelengths; in size", "refractive index: r²SCAN, of the electrons alone, at long wavelengths"], "in_general": "Perturbation theory gives the electronic permittivity and, except in most magnets, the Born charges. Where it can't take the ground state's functional, another stands in. Harmonic vibrations give the ions' part. Against measurements, r²SCAN's electronic permittivity was typically 5% off (HSE06's 2%), at worst 31% high or 66% low, and the top frequency 3%. Across 120 crystals, r²SCAN's static permittivity was typically 4% off below 20, and 21% above. Our DFT code gives the electrons' response and force constants. A repeat uses VASP. Our own scripts take slopes where runs give only forces or Berry phases, impose symmetry and sum rules, find the modes, and apply Gonze and Lee's formulas."}, "notes": ["Our DFT code calculated the response to a field and the vibrations at Γ by perturbation theory in r²SCAN, for the relaxed crystal."], "values": {"electronic_permittivity": 2.91, "static_permittivity": 13.1, "refractive_index": 1.707, "birefringence": 0, "lowest_optical_vibration_at_Γ_in_cm⁻¹": 120, "highest_vibration_at_Γ_without_the_longitudinal_shift_in_cm⁻¹": 1068, "highest_vibration_at_Γ_with_the_longitudinal_shift_in_cm⁻¹": 1068}, "structure": {"cell": {"a": 11.449}, "sites": [["Mg", "24c", 0.125, 0, 0.25], ["Al", "16a", 0, 0, 0], ["Si", "24d", 0.375, 0, 0.25], ["O", "96h", 0.033, 0.5506, 0.3467]], "relaxed_in": "r²SCAN", "starting_structure": "a measured one from the Crystallography Open Database"}, "notes_on_the_results": {"notes": ["Electronic permittivity ε∞, with the ions held: 2.91. Well below the gap and above the vibrations, the mean gives a refractive index of 1.707.", "Born charges in e, as means over directions: Mg +2.26 (principal values +1.97, +2.40 and +2.40), Al +3.11 (principal values +2.73, +3.29 and +3.29), Si +3.08, O −1.85 (principal values −2.39, −1.61 and −1.56).", "Static permittivity, with the ions free and the cell held: 13.1. Of the 10.2 that the ions add to the mean, 3.64 comes from the vibration at 128 cm⁻¹ (kinetic energy 73% Mg, 13% O and 10% Al), 2.07 from that at 191 cm⁻¹ (79% Mg and 12% O) and 1.23 from that at 455 cm⁻¹ (59% Al and 36% O). The polar vibrations' mean frequency, weighted by what each adds and taken over inverse squares, is 183 cm⁻¹.", "Optical vibrations at Γ, without the longitudinal shift, run from 120 to 1068 cm⁻¹, and number 237. The lowest one's kinetic energy is 80% Mg and 18% O, and the highest one's 62% O and 37% Si. With the field that a long polar wave brings, the polar vibrations reach 1057 cm⁻¹ at most, so the highest frequency is still the 1068 of one that isn't polar."]}, "run_times": {"this_calculation": ["Our DFT code, r²SCAN DFPT Γ-point phonons, permittivity and Born charges with their ground state (80 atoms, 3×3×3 k-mesh, 3×3×3 k-mesh for the density and further k-points of its own for the field's response): 2.5 min on 16 vCPUs (AMD EPYC)."]}}